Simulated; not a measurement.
{"subject": "a clean grain boundary", "material": "Ta (bcc)", "boundary": "Σ65 (11 3 0)[001] symmetric tilt boundary", "method": "Plane-wave PAW DFT in our DFT code, at 0 K, without vibrations or spin–orbit coupling. The cell is a periodic bicrystal of 108 atoms, with two equivalent boundaries about 16 Å apart. r²SCAN relaxed its atoms (to 0.01 eV/Å, from a shaken start in place of the program's test for saddles) and its third vector, with the other two held at r²SCAN's bulk lattice. The boundary's energy is the bicrystal's excess over the perfect crystal, on the same k-points in the plane. The work of separation is the energy to part one boundary into two faces in the same repeat, so it has no plastic work and no larger reconstruction. The faces are as the cut leaves them, and may keep part of the boundary. r²SCAN relaxed the faces on a coarser mesh, and their energy is on the bicrystal's. The values in PBEsol and RPBE are single points on r²SCAN's structures, scaled evenly to each method's own bulk volume. The bicrystal's mesh has 56 k-points, a Gaussian smearing of 0.15 eV is extrapolated to none, and the smooth cutoff's middle is 450 eV in r²SCAN, 450 eV in PBEsol and 450 eV in RPBE. The search for lower electronic states was on for these energies.", "search": "Potentials only proposed the structures. 1,709 trials, many with annealing, varied the grains' slide and the boundary's number of atoms, in repeats of up to 2 coincidence cells. Most ran on the learned potential NEP89, and the learned potential PET-MAD ranked the best. The first two searches, which were independent, ended on the same energy. r²SCAN relaxed 5 candidates, and this is the lowest that ended soundly, or the simplest within 0.003 J/m² plus 0.7% of it. The cut is the weakest that the potential found among 78 flat and wavy ones, with the two weakest compared in r²SCAN.", "lab_check": "This sort missed its lab check, of clean boundaries in metals. The median of three of our higher-energy boundaries stood for a polycrystal. The energies were measured hot, and ours are at 0 K. Works of separation are unchecked.", "our_tests": "These are of samples from all our crystals. Of 62 boundaries searched again, about three times as long and from other seeds, 4 fell by 3 to 5% in energy and no other by over 1%. In 30, grains 1.7 times as thick changed the energy by 1.3% on average (at most 6.5%), and the excess volume by 0.03 Å (10% of its mean). Relaxing 13 again, with no symmetry and the program's own tolerances and test for saddles, left 12 within 0.5%, while one grain of the other transformed. On six, VASP's r²SCAN was within 3% of our DFT code's in the work of separation, and in the energy within 4%, or 0.003 J/m² for a twin of 0.02.", "geometry": {"relation": "The upper grain is the lower one turned by 180° about the boundary's normal.", "disorientation_deg": 30.5, "lower_grain's_directions": {"x": "[001]", "y": "[3 -11 0]"}, "r²SCAN_lattice_constants_A": [3.305, 3.305, 3.305], "in_series": ["symmetric tilt about [001], at 30.5° (the tilt angle, which is 0° on (100))"]}, "boundary_energy_J_m2": {"r²SCAN": 1.529, "PBEsol": 1.532, "RPBE": 1.404}, "work_of_separation_J_m2": {"r²SCAN": 3.99, "PBEsol": 4.15, "RPBE": 3.4}, "agreement": "The methods agree on the sign of the boundary's energy, and span 8% of r²SCAN's value. The methods agree on the sign of the work of separation, and span 19% of r²SCAN's value.", "r²SCAN_plain_faces": {"about": "r²SCAN relaxed the perfect crystal's slab, 14 Å thick or more and in its smallest repeat, at the flat cut on this plane that the potential found weakest. Where the grains' planes differ, it's the mean of their two slabs. The work to those faces is the work of that cleaving less the boundary's energy.", "work_of_cleaving_the_perfect_crystal_J_m2": 5.52, "work_of_separation_to_those_faces_J_m2": 3.99}, "r²SCAN_form": {"about": "A bond joins atoms within 3.99 Å. An atom is disturbed if its nearest shells, of twelve or more atoms, lie, as a root mean square, over a tenth of the shortest bond from their places in either grain. A hole's radius is the distance from its middle to the nearest nucleus. Counts are for one boundary.", "excess_volume_A3_per_A2": 0.21, "repeat_in_coincidence_cells": 1, "repeat's_area_A2": 62.3, "the_boundary's_plane_is": "no mirror or glide plane", "disturbed_atoms_per_nm2": 27.3, "net_bonds_missing_per_nm2": 11.2, "bonds_cut_in_separation_per_nm2": 46.6, "shortest_distances_A": {"bicrystal": {"Ta–Ta": 2.63}, "bulk": {"Ta–Ta": 2.86}}, "roomiest_hole's_radius_A": {"bicrystal": 2.34, "bulk": 1.85}}, "r²SCAN_sites": {"about": "The 12 most disturbed of the boundary's unlike sites, and then the bulk's.", "columns": ["element", "height_over_the_boundary_A", "in_each_repeat", "bonds", "shortest_bond_A", "mean_bond_A", "voronoi_volume_A3", "bader_charge_e"], "rows": [["Ta", 0.39, 1, 14, 2.83, 3.12, 19.7, 0.13], ["Ta", -1.05, 1, 12, 2.63, 2.98, 17.4, -0.43], ["Ta", 0.2, 1, 12, 2.65, 3.0, 17.6, -0.42], ["Ta", -1.05, 1, 12, 2.67, 3.0, 18.1, -0.3], ["Ta", 0.43, 1, 15, 2.9, 3.21, 20.8, 0.14], ["Ta", -1.28, 1, 15, 2.88, 3.19, 20.4, 0.16], ["Ta", -1.23, 1, 13, 2.77, 3.01, 18.0, 0.0], ["Ta", 0.37, 1, 13, 2.76, 2.99, 17.7, -0.01], ["Ta", 1.56, 1, 12, 2.67, 3.05, 19.9, 0.01], ["Ta", -2.39, 1, 12, 2.65, 3.03, 19.5, -0.02], ["Ta", 1.52, 1, 14, 2.63, 3.15, 19.1, 0.0], ["Ta", 0.95, 1, 13, 2.76, 3.07, 19.3, 0.07], ["Ta", "bulk", null, 14, 2.86, 3.05, 18.0, 0.0]]}, "r²SCAN_other_forms": [{"repeat_in_coincidence_cells": 1, "boundary_energy_J_m2": 1.589, "excess_volume_A3_per_A2": 0.22}, {"repeat_in_coincidence_cells": 2, "boundary_energy_J_m2": 1.608, "excess_volume_A3_per_A2": 0.21}], "r²SCAN_structure": {"about": "The relaxed bicrystal, in Cartesian Å. One boundary lies at z = 15.86, and the other at about 0.", "cell": [[3.305, 0.0, 0.0], [1.652, 18.84, 0.0], [0.0, 0.0, 31.718]], "atoms": ["Ta 2.48 9.07 0.20", "Ta 4.13 14.19 0.37", "Ta 0.83 0.45 0.39", "Ta 2.48 5.66 0.43", "Ta 4.13 11.16 0.95", "Ta 2.48 16.44 1.52", "Ta 2.48 2.76 1.56", "Ta 0.83 7.71 1.92", "Ta 2.48 13.05 2.27", "Ta 4.13 18.41 2.57", "Ta 0.83 4.72 2.72", "Ta 2.48 9.90 3.05", "Ta 4.13 15.12 3.43", "Ta 0.83 1.57 3.60", "Ta 2.48 6.69 3.91", "Ta 4.13 11.92 4.24", "Ta 2.48 17.17 4.56", "Ta 2.48 3.54 4.75", "Ta 0.83 8.75 5.06", "Ta 2.48 13.96 5.43", "Ta 2.48 0.39 5.69", "Ta 0.83 5.57 5.94", "Ta 2.48 10.78 6.25", "Ta 4.13 16.01 6.60", "Ta 0.83 2.40 6.82", "Ta 2.48 7.61 7.10", "Ta 4.13 12.81 7.45", "Ta 2.48 18.04 7.73", "Ta 2.48 4.43 7.96", "Ta 4.13 9.65 8.29", "Ta 2.48 14.83 8.63", "Ta 2.48 1.23 8.86", "Ta 0.83 6.48 9.11", "Ta 2.48 11.67 9.49", "Ta 4.13 16.86 9.77", "Ta 0.83 3.27 10.00", "Ta 2.48 8.52 10.32", "Ta 4.13 13.69 10.67", "Ta 0.83 0.05 10.89", "Ta 2.48 5.34 11.11", "Ta 4.13 10.52 11.53", "Ta 2.48 15.69 11.86", "Ta 2.48 2.09 12.00", "Ta 0.83 7.30 12.30", "Ta 2.48 12.59 12.69", "Ta 4.13 17.77 12.90", "Ta 0.83 4.31 13.09", "Ta 2.48 9.21 13.47", "Ta 4.13 14.49 14.01", "Ta 0.83 0.85 14.11", "Ta 2.48 6.34 14.58", "Ta 4.13 11.47 14.63", "Ta 2.48 16.60 14.81", "Ta 2.48 2.96 14.81", "Ta 2.48 9.77 16.06", "Ta 0.83 4.65 16.23", "Ta 4.13 18.39 16.25", "Ta 2.48 13.18 16.29", "Ta 0.83 7.68 16.81", "Ta 2.48 2.40 17.38", "Ta 2.48 16.08 17.42", "Ta 4.13 11.13 17.78", "Ta 2.48 5.79 18.13", "Ta 0.83 0.43 18.43", "Ta 4.13 14.12 18.58", "Ta 2.48 8.94 18.91", "Ta 0.83 3.72 19.29", "Ta 4.13 17.27 19.46", "Ta 2.48 12.15 19.77", "Ta 0.83 6.92 20.10", "Ta 2.48 1.67 20.41", "Ta 2.48 15.30 20.61", "Ta 4.13 10.09 20.92", "Ta 2.48 4.88 21.29", "Ta 2.48 18.46 21.55", "Ta 4.13 13.27 21.79", "Ta 2.48 8.06 22.11", "Ta 0.83 2.83 22.46", "Ta 4.13 16.44 22.68", "Ta 2.48 11.23 22.96", "Ta 0.83 6.03 23.31", "Ta 2.48 0.80 23.59", "Ta 2.48 14.41 23.82", "Ta 0.83 9.20 24.15", "Ta 2.48 4.01 24.49", "Ta 2.48 17.61 24.72", "Ta 4.13 12.36 24.97", "Ta 2.48 7.17 25.35", "Ta 0.83 1.98 25.63", "Ta 4.13 15.57 25.86", "Ta 2.48 10.32 26.18", "Ta 0.83 5.15 26.53", "Ta 4.13 18.79 26.75", "Ta 2.48 13.50 26.97", "Ta 0.83 8.32 27.39", "Ta 2.48 3.15 27.72", "Ta 2.48 16.75 27.86", "Ta 4.13 11.54 28.16", "Ta 2.48 6.25 28.55", "Ta 0.83 1.07 28.76", "Ta 4.13 14.53 28.95", "Ta 2.48 9.63 29.32", "Ta 0.83 4.35 29.87", "Ta 4.13 17.99 29.97", "Ta 2.48 12.50 30.44", "Ta 0.83 7.37 30.49", "Ta 2.48 2.24 30.66", "Ta 2.48 15.88 30.67"]}, "run_times": ["search for the boundary's low forms, on the learned potential NEP89 (in LAMMPS) and the learned potential PET-MAD, 2 runs: 397 to 426 s each on 16 vCPUs (Intel Xeon).", "r²SCAN relaxation of the bulk, in our DFT code (1 atoms): 16 s on 16 vCPUs (AMD EPYC).", "r²SCAN relaxation of one form of the boundary, with single points of it and of the perfect crystal, in our DFT code, 3 runs (106 to 108 atoms): 877 to 1,827 s each on 16 vCPUs (Intel Xeon).", "r²SCAN relaxation of one form of the boundary, with single points of it and of the perfect crystal, in our DFT code (202 atoms): 2,786 s on 32 vCPUs (Intel Xeon).", "r²SCAN relaxation of one form of the boundary, with single points of it and of the perfect crystal, in our DFT code (102 atoms): 51 s on one H100.", "r²SCAN single points of the bicrystal and the perfect crystal, in our DFT code, 3 runs (106 to 202 atoms): 109 to 199 s each on one H100.", "search for the weakest cut, on the learned potential PET-MAD (108 atoms): 89 s on 16 vCPUs (AMD EPYC).", "r²SCAN relaxation and single point of the cleaved cell, in our DFT code, 3 runs (49 to 108 atoms): 46 to 128 s each on one H100.", "PBEsol relaxation of the bulk, in our DFT code (1 atoms): 15 s on 16 vCPUs (AMD EPYC).", "PBEsol single points of the bicrystal and the perfect crystal, in our DFT code (108 atoms): 67 s on one H100.", "PBEsol single point of the cleaved cell, in our DFT code (108 atoms): 57 s on one H100.", "RPBE relaxation of the bulk, in our DFT code (1 atoms): 19 s on 16 vCPUs (AMD EPYC).", "RPBE single points of the bicrystal and the perfect crystal, in our DFT code (108 atoms): 66 s on one H100.", "RPBE single point of the cleaved cell, in our DFT code (108 atoms): 65 s on one H100.", "search for the perfect crystal's weakest flat cut, on the learned potential PET-MAD (49 atoms): 36 s on 8 vCPUs (AMD EPYC)."]}